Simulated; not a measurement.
{"formula": "Bi4V2O11", "space_group": "Cm", "property": "phonon spectrum", "method": {"name": "harmonic phonons by finite displacements in r²SCAN", "program": "Our DFT code for the forces and phonopy 4.13 for the interpolation, with our own scripts for the force constants and sums", "known_error": "In our tests of r²SCAN, 11 of 136 crystals with a measured structure had an imaginary mode, and in 7 crystals whose lowest mode was at 20i to 73i cm⁻¹, VASP's lay within 9 cm⁻¹ of it."}, "notes": ["The force constants are from frozen waves at 6 distinct wavevectors, on a superlattice that is at least 11 Å across.", "The LO–TO splitting is from Born charges and ε∞ found by perturbation theory in our DFT code with r²SCAN.", "The optical frequencies at Γ are without the shift of the longitudinal modes.", "The zone's boundary is listed only where a wave doubles the cell.", "A negative frequency is an imaginary one.", "Wavevectors q are in the reciprocal axes of the conventional cell. After ≡ comes the shortest equivalent one.", "The vibrations are calculated without spin–orbit coupling, which can shift them with such heavy atoms.", "The remaining notes are on the crystal's structure and ground state.", "With spin–orbit coupling a gap in r²SCAN is usually too narrow, so it needn't be nearer the real one than the gap without."], "caution": "Some of these results are doubtful; see the notes after them.", "values": {"has_imaginary_modes": true, "most_imaginary_frequency_cm-1": -25, "most_imaginary_at": "q = (1/2, 1/2, 0)", "highest_frequency_cm-1": 980, "optical_frequencies_at_gamma_cm-1": [17, 52, 56, 72, 72, 80, 80, 95, 99, 104, 112, 135, 139, 142, 152, 155, 158, 185, 188, 192, 218, 229, 261, 265, 285, 290, 311, 316, 321, 323, 340, 342, 364, 378, 386, 424, 446, 477, 517, 568, 580, 750, 786, 833, 857, 881, 938, 957], "highest_longitudinal_frequency_at_gamma_cm-1": 971, "frequencies_at_zone_boundary_cm-1": {"q = (1/2, 1/2, 0)": [-25, 24, 38, 47, 52, 53, 72, 74, 87, 95, 100, 109, 114, 118, 125, 129, 130, 136, 154, 163, 171, 204, 221, 226, 242, 258, 265, 286, 305, 312, 317, 320, 331, 349, 361, 365, 385, 400, 423, 451, 499, 500, 574, 580, 787, 796, 840, 851, 901, 952, 958], "q = (1, 0, 0) ≡ (0, 1, 0)": [-22, 34, 47, 49, 57, 57, 63, 71, 78, 82, 95, 104, 107, 123, 136, 137, 141, 151, 155, 157, 195, 201, 216, 216, 224, 236, 268, 296, 298, 312, 316, 316, 332, 336, 352, 353, 382, 395, 425, 452, 475, 519, 567, 638, 749, 788, 857, 880, 924, 938, 957], "q = (1/2, 1/2, 1/2)": [-20, 30, 35, 48, 56, 59, 64, 66, 77, 82, 103, 106, 110, 112, 123, 135, 142, 148, 155, 173, 186, 214, 221, 223, 238, 246, 256, 266, 289, 311, 315, 332, 335, 349, 353, 367, 384, 414, 437, 470, 492, 498, 581, 582, 752, 787, 837, 877, 886, 937, 979], "q = (0, 0, 1/2)": [-18, 15, 42, 43, 52, 56, 72, 77, 86, 89, 106, 110, 115, 123, 123, 124, 128, 136, 158, 161, 163, 201, 215, 234, 240, 253, 275, 286, 313, 315, 319, 321, 324, 356, 362, 364, 394, 397, 428, 447, 453, 519, 584, 585, 790, 795, 824, 856, 904, 955, 959], "q = (1, 0, 1/2) ≡ (0, 1, 1/2)": [-16, -10, 34, 47, 55, 58, 62, 76, 90, 100, 105, 115, 115, 118, 121, 125, 142, 144, 145, 156, 181, 208, 210, 222, 232, 251, 270, 288, 306, 308, 318, 323, 339, 345, 359, 366, 392, 406, 419, 443, 452, 518, 571, 591, 777, 796, 853, 853, 900, 953, 955]}, "dispersion_cm-1": {"(ζ, 0, 0)": {"ζ = 0": [0, 0, 0, 17, 55, 56, 72, 77, 80, 85, 99, 104, 109, 112, 135, 142, 142, 152, 155, 165, 185, 188, 214, 226, 229, 261, 266, 285, 299, 316, 316, 321, 325, 341, 361, 364, 378, 388, 424, 476, 506, 517, 568, 580, 786, 794, 833, 870, 898, 951, 958], "ζ = 1/2*": [-24, 19, 38, 47, 51, 52, 67, 80, 88, 95, 96, 111, 114, 118, 125, 127, 133, 133, 154, 163, 172, 204, 221, 225, 249, 251, 265, 286, 310, 312, 319, 321, 323, 352, 357, 367, 384, 403, 421, 451, 495, 505, 573, 581, 790, 791, 841, 851, 901, 952, 959], "ζ = 1": [-22, 34, 47, 49, 57, 57, 63, 71, 78, 82, 95, 104, 107, 123, 136, 137, 141, 151, 155, 157, 195, 201, 216, 216, 224, 236, 268, 296, 298, 312, 316, 316, 332, 336, 352, 353, 382, 395, 425, 452, 475, 519, 567, 638, 749, 788, 857, 880, 924, 938, 957]}, "(0, ζ, 0)": {"ζ = 0": [0, 0, 0, 17, 52, 57, 72, 72, 80, 80, 95, 104, 111, 125, 139, 142, 151, 155, 158, 159, 188, 192, 192, 218, 232, 261, 265, 290, 301, 311, 316, 323, 326, 340, 342, 369, 378, 386, 427, 446, 477, 519, 568, 638, 750, 786, 857, 881, 924, 937, 957], "ζ = 1/2*": [-20, 24, 32, 40, 53, 58, 66, 73, 78, 84, 93, 101, 111, 133, 137, 139, 145, 146, 155, 159, 193, 196, 200, 219, 230, 249, 268, 293, 300, 312, 314, 321, 326, 337, 346, 366, 379, 390, 426, 449, 476, 519, 567, 638, 750, 787, 857, 881, 924, 938, 957], "ζ = 1": [-22, 34, 47, 49, 57, 57, 63, 71, 78, 82, 95, 104, 107, 123, 136, 137, 141, 151, 155, 157, 195, 201, 216, 216, 224, 236, 268, 296, 298, 312, 316, 316, 332, 336, 352, 353, 382, 395, 425, 452, 475, 519, 567, 638, 749, 788, 857, 880, 924, 938, 957]}, "(0, 0, ζ)": {"ζ = 0": [0, 0, 0, 17, 53, 56, 72, 76, 80, 85, 99, 104, 112, 113, 135, 139, 142, 152, 155, 163, 185, 190, 209, 229, 230, 261, 265, 285, 302, 316, 316, 321, 327, 341, 364, 378, 381, 391, 424, 454, 477, 517, 580, 586, 786, 789, 833, 879, 896, 953, 957], "ζ = 1/4*": [-7, 23, 31, 43, 55, 59, 60, 71, 81, 81, 100, 110, 115, 120, 130, 136, 139, 144, 151, 162, 171, 197, 210, 231, 242, 253, 266, 295, 305, 311, 320, 322, 331, 342, 362, 374, 387, 393, 426, 451, 466, 519, 582, 586, 788, 792, 829, 866, 901, 954, 958], "ζ = 1/2": [-18, 15, 42, 43, 52, 56, 72, 77, 86, 89, 106, 110, 115, 123, 123, 124, 128, 136, 158, 161, 163, 201, 215, 234, 240, 253, 275, 286, 313, 315, 319, 321, 324, 356, 362, 364, 394, 397, 428, 447, 453, 519, 584, 585, 790, 795, 824, 856, 904, 955, 959]}}, "density_of_states": {"bin_width_cm-1": 50, "percent_of_modes": [5, 13, 15, 6, 8, 6, 11, 7, 4, 3, 2, 4, 0, 0, 0, 4, 2, 4, 2, 2], "percent_imaginary": 2.0}, "mean_frequency_cm-1": null, "zero_point_energy_meV_per_atom": null, "vibrational_entropy_J_per_K_mol_atoms": null, "isochoric_heat_capacity_J_per_K_mol_atoms": null}, "structure": {"cell": {"a": 6.054, "b": 14.491, "c": 5.967, "beta": 101.22}, "sites": [["Bi", "4b", 0, 0.1653, 0], ["Bi", "4b", -0.0071, 0.3308, 0.5028], ["V", "2a", 0.4486, 0, 1.0067], ["V", "2a", 0.9811, 0, 0.5337], ["O", "2a", 0.0846, 0, 0.2999], ["O", "2a", 0.2053, 0, 0.7801], ["O", "2a", 0.6775, 0, 0.899], ["O", "4b", 0.2113, 0.2482, 0.8309], ["O", "4b", 0.1438, 0.234, 0.3171], ["O", "4b", 0.3372, 0.3993, 0.5449], ["O", "4b", 0.4376, 0.0995, 0.1566]], "relaxed_in": "r²SCAN", "starting_structure": "a calculated one from the Materials Project"}, "ground_state": {"method": "r²SCAN", "program": "our DFT code", "energy_above_hull_meV_per_atom": 39, "magnetic_order": "none"}, "notes_on_the_results": {"notes": ["There are imaginary modes at 5 of the 6 wavevectors that were calculated. The lowest calculated mode is 25i cm⁻¹ at q = (1/2, 1/2, 0). It has 85% of its kinetic energy on O and 11% on Bi. O moves furthest. So the crystal would probably distort at 0 K, unless zero-point motion prevents it. Heat can make such a structure stable, which harmonic phonons can't show. The interpolation between the waves goes down to 49i cm⁻¹, which may be its own error.", "The sums over the modes don't count as values, since they need every mode to be real. With every imaginary mode, which is 2.0% of all, taken as a real one of the same size, the sums over the zone give a mean frequency of 319 cm⁻¹, a zero-point energy of 59.3 meV per atom, and at 298 K an entropy of 27.3 and a heat capacity of 19.8 J/(K·mol of atoms). The lowest gap in the spectrum runs from 437 to 443 cm⁻¹.", "The dispersion's lines are in the reciprocal axes of the conventional cell, and run from Γ up to the wave that doubles the primitive cell. A point with * is interpolated, which is least sure for the lowest branches, and can make a real mode imaginary. At ζ = 0 the longitudinal modes have their shift for that direction. Here the interpolation may well make the lowest modes too soft.", "The remaining notes are on the crystal's structure and ground state.", "The crystal's relaxation moved far from the starting structure.", "Such an estimate is often off by about 10 meV per atom. The estimate rests on a structure that a learned potential relaxed, and DFT didn't.", "Another structure of this formula, one from the Materials Project in space group P2_1/c, lies 34 meV per atom below the crystal.", "Without spin–orbit coupling, a wide gap in r²SCAN of an oxide of Bi is typically within about 10% of the measured edge of absorption."]}, "run_times": {"this_property": ["Our DFT code, r²SCAN single point (17 atoms, 80 k-points): 34 s on 4 vCPUs (AMD EPYC).", "Our DFT code, r²SCAN single point, 242 runs: from 9 s (17 atoms, 80 k-points) to 36 s (34 atoms, 40 k-points) on 16 vCPUs, summing to 90 min.", "Our DFT code, r²SCAN DFPT permittivity and Born charges with their ground state (17 atoms, 60 k-points, further k-points of its own for the field's response): 19 s on 16 vCPUs (AMD EPYC).", "phonopy, phonon spectrum and thermal properties from given force constants (17 atoms): 7 s on 4 vCPUs (AMD EPYC).", "phonopy, phonon density of states from given force constants (17 atoms): 4 s on 4 vCPUs (AMD EPYC).", "phonopy, phonon dispersion from given force constants (17 atoms): 2 s on 4 vCPUs (AMD EPYC).", "Together these used 24 vCPU-hours."]}}